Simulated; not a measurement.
{"formula": "CsCePdS3", "space_group": "P2_1/m", "property": "optical response and colour of a metal", "method": {"name": "r²SCAN+rVV10", "program": "dft", "known_error": "In our tests on 21 metals, its reflectance near 633 nm missed the measured one by 4 percentage points in the median, but by 19 to 28 in copper, TiN and AuAl₂, and in an earlier test by 38 in VN."}, "notes": ["The spectrum is that of independent particles, without local fields or spin–orbit coupling. The free electrons' damping isn't calculated, but taken as 0.1 eV. The transitions between bands are smeared by 0.1 eV, and their lifetimes, which would smooth peaks and dips, are left out.", "A reflectance is a flat surface's at normal incidence, and the colour is that of its mirror reflection in daylight. They and ε are means over polarisations. The film is free-standing and has that mean ε, and the sunlight is AM1.5G. The sphere is far smaller than the wavelength, and a value for a range is a mean over photon energy.", "The lowest plasmon is taken as the first energy at which ε₁ rises through zero with an ε₂ under 2, or under 5 if that zero is sharp. The strongest peak of energy loss can lie far higher. Over 8 eV ε₁ often grazes zero, so the plasmon can be many eV wide, and another zero could have counted. Its energy hasn't been tested against measurement.", "The remaining notes are on the crystal's structure and ground state.", "r²SCAN leaves the 4f electron of trivalent Ce at the Fermi level, which can make an insulator a metal. A partly filled 4f shell has several states in r²SCAN, and a calculation can end in one that is up to 0.1 eV per atom above the lowest."], "values": {"unscreened_plasma_energy_of_free_electrons_eV": 1.38, "least_unscreened_plasma_energy_over_polarisations_eV": 0.1, "polarisation_of_plasmon_and_onset": "in the direction in which the crystal conducts best", "lowest_plasmon_eV": 15.4, "interband_onset_eV": 0.35, "reflectance_percent": {"450 nm": 22, "550 nm": 24, "633 nm": 22, "650 nm": 21}, "permittivity_at_633_nm": {"ε1": 6.0, "ε2": 3.3}, "interband_ε2": {"0.5 eV": 1.8, "0.75 eV": 4.4, "1 eV": 3.7, "1.25 eV": 4.5, "1.5 eV": 4.9, "2 eV": 3.6, "3 eV": 3.6, "5 eV": 3.0}, "colour_CIELAB": {"L*": 56, "a*": -3, "b*": 3, "C*": 4}, "sunlight_absorbed_by_an_opaque_piece_percent": 76, "daylight_through_a_10_nm_film_percent": 63, "width_of_hyperbolic_range_eV": 0.22, "absorption_of_a_small_sphere_in_water_um2_per_um3": {"400 to 700 nm": 11, "700 to 1350 nm": 5.2}, "mean_interband_ε2_from_800_to_2500_nm": 4.0}, "structure": {"cell": {"a": 9.058, "b": 4.135, "c": 9.677, "beta": 110.61}, "sites": [["Cs", "2e", 0.2172, 0.25, 0.253], ["Ce", "2e", 0.6881, 0.25, 0.1529], ["Pd", "2e", 0.0893, 0.25, 0.5802], ["S", "2e", 0.1261, 0.25, 0.8623], ["S", "2e", 0.5221, 0.25, 0.8507], ["S", "2e", 0.8023, 0.25, 0.4526]], "relaxed_in": "r²SCAN+rVV10", "starting_structure": "a calculated one from the Alexandria database"}, "ground_state": {"method": "r²SCAN+rVV10", "program": "dft", "energy_above_hull_meV_per_atom": 89, "magnetic_order": "none"}, "notes_on_the_results": {"notes": ["The free electrons' plasma energy is 1.38 eV (2.4 along b, 0.4 along c and 0.1 perpendicular to the bc plane). The plasmon is given for light polarised in the direction in which the crystal conducts best. That polarisation's ε₁ first rises through zero at 0.66 eV, but with an ε₂ of 6.4 that is too damped to count as a plasmon. The lowest zero that is sharp, or has little loss, is the plasmon at 15.40 eV.", "Up to 8 eV, the mean ε₂ of the transitions between bands has local peaks of 4.8 at 1.5 eV, 4.8 at 2.5 eV, 4.8 at 4.3 eV and 5.1 at 6.6 eV. For light polarised in the direction in which the crystal conducts best, the ε₂ of the transitions between bands first reaches 1 at 0.35 eV. A clear window, in which it stays under 1 just above the plasmon, is looked for only where the plasmon lies under 5 eV.", "At 633 nm, by axis, ε is 4.0 + 3.1i nearly perpendicular to the ab plane, 6.2 + 1.7i at 10° from a and 7.9 + 5.1i along b. Depending on the polarisation, the reflectance runs from 17 to 28%, a contrast of 10 points by the unrounded values.", "Between 0.5 and 5 eV, a small sphere of it in water absorbs with its most prominent peak at 4.64 eV, where its cross-section for each volume is 34 μm² per μm³ and ε is 2.1 + 3.2i for the polarisation that absorbs most. The sphere's plasmon needs ε₁ near −3.5 and a small ε₂.", "From 0.3 eV, the lowest energy that is looked at, to 0.52 eV the crystal is hyperbolic: ε₁ is negative for one polarisation and positive for another, and in both larger in size than ε₂. The loss matters least at 0.32 eV, where ε is −37 + 16i along b and 5.1 + 0.36i at 33° from c. Its upper end is set by the negative ε₁, and just beyond it ε is −6.6 + 7.0i along b.", "Correlation, which makes the electrons of a narrow f band heavier, is left out, so the real plasma energies are probably lower. Its free electrons move almost only along one direction. Such a metal often opens a gap by a Peierls distortion, which needs a larger cell or less symmetry than the relaxation allows. r²SCAN+rVV10 misplaces the f levels of Ce, so the transitions from or to them are unreliable."]}, "run_times": {"this_property": ["r²SCAN+rVV10 single point with independent-particle optics (12 atoms, 168 k-points, 84-point k-mesh for the optics, 185 bands, k·p interpolation between the k-points): 87 s on 16 vCPUs (Intel Xeon)."]}}